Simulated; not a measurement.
{"film": "amorphous In–Zn oxide (In:Zn = 1:1)", "defect": "an oxygen vacancy", "method": "Plane-wave PAW DFT in VASP 6.6.1, with the potentials In_d, Ga_d_GW, Zn, O and H, at 450 eV, in a periodic amorphous cell of about 72 metal atoms, made self-consistent at the one k-point (¼, ¼, ¼). Each run begins with a rough one in PBEsol, which in a charged cell gives a BRMIX warning, as it starts from neutral atoms. Every run is a single point at a structure that r²SCAN relaxed in our DFT code, in a cell that a learned potential had quenched. A defect's structure is a minimum from a search about one site. It needn't be the lowest there, nor its charge the stable one. The cell has one defect for about 100 O, and a uniform background cancels any charge. Its O are matched to the perfect film's by the least movement, which also names any vacant site, and a distance from the defect is from the nearest of that site and its H. r²SCAN and LAK are meta-GGAs, and HSE06 is a screened hybrid. A quadrupole coupling, as NMR sees it, is C_Q = eQV_zz/h, where V_zz is the largest principal value in size of the electric field gradient at the nucleus, with the atoms at rest and no spin. η is that tensor's asymmetry, from 0 to 1, and near 1 the sign of C_Q means little. Q is 2.85783 for ²H, −25.58 for ¹⁷O, 772 for ¹¹⁵In, 107 for ⁷¹Ga and 122 for ⁶⁷Zn, in mb (Pyykkö, Mol. Phys. 116, 1328, 2018), the last good to 8%. The cores are frozen, so their polarisation is left out. The atoms described are any H, any hydroxyl's O, the nearest metal to any H on metal and, where electrons are trapped, the nearby metal or pair of metals whose spheres gain most s electrons in r²SCAN. Beside an H, those must also match the metals that hold the electrons in our DFT code. If that leaves no O or no metal, the most changed one is added, which is that within 4 Å whose 1s level the defect moves most, up or down. In, Ga and Zn count as bonded to O within 2.65, 2.35 and 2.5 Å, and to H within 2.45, 2.2 and 2.25, and H to O within 1.3.", "film's_making": "The film is modelled by 7 cubic, periodic and stoichiometric cells of 162 atoms, with no surface and no hydrogen of their own. A learned potential cooled each from a melt, at 10 K/ps from 1,900 to 700 K, at no pressure. 5 more of this film's cells were dropped for beginning to crystallise. r²SCAN relaxed the cells to zero pressure, though a cube keeps a shear stress of about 1 GPa, and aged them: it put a vacancy (neutral, and +2) or a proton at each O, or a hydride beside each metal atom, relaxed, undid that and relaxed again, and kept any form that was over 0.04 eV lower with no O–O or metal–metal bond. A wider search can still find lower ones. A sputtered or ALD film isn't made so, and its structure may differ.", "known_errors": "Against PySCF's r²SCAN with all electrons in 11 small molecules, the gradients at In, Ga and Zn were on average 10 to 12% too small with the usual potentials, and 2 to 4% with semicore ones, which free the next s and p shells. With either they were about 4% too small at O, and 3% too large at H. In four cells of amorphous InGaZnO₄, semicore potentials raised In's by 10%, Ga's by 9% and Zn's by 4%. No value here is corrected for that. In five defects' cells with the usual potentials, a cutoff of 600 eV or four k-points moved an element's in r²SCAN by under 1% on average. No larger cell was tried, and no second code has repeated a film.", "lab_check": "Against seven measured couplings of Zn, Ga and O in crystalline oxides and hydroxides, r²SCAN's median miss was 20%, which misses our bar of 15%, LAK's 20% and HSE06's 18%. r²SCAN's were 20 to 26% too small at three Ga, 43% at the one Zn, and up to 17% too large at three O. With semicore potentials, which we tried afterwards, its median miss was 18%. We found none at In or H, or in a film.", "series": "Quadrupole couplings: oxygen vacancies in amorphous In–Zn oxide (In:Zn = 1:1)", "cell": {"name": "cell 5, site 97", "atoms_with_no_defect": "In36 Zn36 O90", "side_Å": 12.79, "film's_density_g/cm³": 6.32}, "charge": "+2", "metals_about_the_vacant_site_in_the_perfect_film": "In2Zn2", "atoms_within_4_Å_of_the_defect_or_described_below,_by_their_numbers_in_this_cell,_xyz_in_Å": "the vacant site: 0.00 0.00 0.00; Zn 47: -1.20 0.19 -1.70; In 11: -0.57 1.62 1.60; O 127: -1.94 1.32 -0.09; Zn 44: 1.38 1.60 -1.40; O 130: 1.15 2.28 0.38; O 121: -2.12 -1.87 -0.01; O 148: 2.33 -0.03 -1.73; O 122: 2.63 -0.33 1.23; O 81: 1.22 -2.65 -0.68; O 88: -0.56 -1.45 -2.60; In 18: 1.63 -2.11 1.43; O 133: -0.25 1.72 -2.51; O 134: -1.56 0.09 2.66; O 84: 0.95 1.41 3.13; In 21: -0.80 -3.20 -1.35; In 23: -2.09 -2.03 2.16; In 19: -3.67 -0.20 -0.11; In 0: 2.67 1.72 1.86; In 28: 1.63 -1.83 -2.79; O 160: -0.05 -3.18 1.94; O 140: -3.11 -0.13 -2.27", "about_this_form": ["The film doesn't go back once this defect is undone, so its changes include a lasting rearrangement."], "nuclei": [{"nucleus": "¹⁷O of atom 127", "is": "the most changed O within 4 Å", "neighbours_(and_how_many_O_each_metal_has)": "Zn at 2.10 Å (4 O), In at 2.19 Å (5 O), Zn at 2.21 Å (5 O), In at 2.30 Å (6 O)", "from_the_defect_Å": 2.35, "in_the_perfect_film": "Zn at 1.92 Å (4 O), In at 2.10 Å (5 O), In at 2.11 Å (6 O)", "moved_from_there_Å": 0.93, "in_the_perfect_film_in_r²SCAN": {"C_Q_MHz": 3.29, "η": 0.42}, "C_Q_MHz": {"r²SCAN": 2.46, "LAK": 2.39, "HSE06": 2.56}, "η": {"r²SCAN": 0.64, "LAK": 0.58, "HSE06": 0.73}}, {"nucleus": "⁶⁷Zn of atom 47", "is": "the most changed metal within 4 Å", "neighbours": "O at 1.97, 1.98, 2.02 and 2.10 Å; nearest metal Zn at 2.95 Å", "from_the_defect_Å": 2.08, "in_the_perfect_film": "O at 1.96, 1.98, 2.00 and 2.08 Å; nearest metal Zn at 2.71 Å", "moved_from_there_Å": 0.21, "in_the_perfect_film_in_r²SCAN": {"C_Q_MHz": -15.5, "η": 0.65}, "C_Q_MHz": {"r²SCAN": 26.1, "LAK": 26.7, "HSE06": 26.5}, "η": {"r²SCAN": 0.32, "LAK": 0.31, "HSE06": 0.34}}], "other_atoms_within_4_Å": {"columns": "the atom (and its neighbours), its distance from the defect in Å, C_Q in MHz in the perfect film in r²SCAN, the same here in r²SCAN, LAK and HSE06, and η here in r²SCAN", "rows": ["In 11 (5 O, was 6 O) 2.34 -99 297 294 312 0.47", "Zn 44 (4 O, was 5 O) 2.54 22.5 18.6 18.9 18.8 0.63", "O 130 (In3Zn) 2.58 2.22 1.37 1.32 1.39 0.85", "O 121 (In4) 2.83 -1.93 -1.34 1.28 -1.43 0.87", "O 148 (In3Zn) 2.90 -2.12 2.07 1.97 2.09 0.89", "O 122 (In3Zn) 2.93 -3.43 -3.29 -3.10 -3.48 0.62", "O 81 (In3Zn) 3.00 2.86 3.38 -3.08 3.63 0.97", "O 88 (In3Zn) 3.03 -2.04 2.04 1.90 2.16 0.47", "In 18 (5 O, was 4 O) 3.03 -207 -336 -333 -356 0.72", "O 133 (InZn2, was In2Zn2) 3.05 2.09 -1.76 1.73 -1.88 1.00", "O 134 (In3Zn, was In4) 3.08 -1.54 3.34 3.22 3.49 0.41", "O 84 (In4) 3.56 -2.39 2.25 2.06 2.42 0.69", "In 21 (6 O) 3.56 167 189 187 199 0.74", "In 23 (6 O) 3.62 -213 219 216 231 0.69", "In 19 (6 O) 3.67 -119 -76 -76 -81 0.46", "In 0 (6 O) 3.68 -80 -56 -55 -58 0.55", "In 28 (6 O) 3.71 172 157 154 163 0.83", "O 160 (In4) 3.73 -3.35 -2.54 -2.34 -2.70 0.83", "O 140 (In3Zn) 3.85 -2.15 1.12 1.04 1.22 0.81"]}, "run_times": ["r²SCAN ground state, with core levels and field gradients, in VASP, 2 runs (161 to 162 atoms): 611 to 1,143 s each on 16 vCPUs (AMD EPYC, Intel Xeon).", "LAK ground state, with core levels and field gradients, in VASP (161 atoms): 1,307 s on 16 vCPUs (Intel Xeon).", "HSE06 ground state, with core levels and field gradients, in VASP (161 atoms): 2,106 s on 16 vCPUs (Intel Xeon)."]}